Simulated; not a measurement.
{"formula": "CaSc3Fe", "space_group": "Pm-3m", "property": "magnetocrystalline anisotropy and orbital moments", "method": {"name": "r²SCAN with spin–orbit coupling, by second variation with a local stand-in for r²SCAN's exchange–correlation kernel in the spins' response", "program": "dft", "known_error": "We haven't tested its orbital moments against measurements."}, "notes": ["Orbital moments are means over a site's atoms, within atomic spheres, in second variation, and positive where parallel to the atom's spin.", "The finest k-mesh has 500 points, with 79 empty bands and a smearing of 0.1 eV.", "The remaining notes are on the crystal's structure and ground state.", "r²SCAN puts the magnetic metals Cr, Fe and Co too low in energy beside many of their compounds, so one that has been made can seem unstable, most of all where that element is among its competing phases.", "r²SCAN can give a metal moments that are too large, or that the real one lacks, and can choose the wrong order."], "structure": {"cell": {"a": 5.001}, "sites": [["Ca", "1a", 0, 0, 0], ["Sc", "3c", 0, 0.5, 0.5], ["Fe", "1b", 0.5, 0.5, 0.5]], "relaxed_in": "r²SCAN", "starting_structure": "a calculated one from the Alexandria database"}, "values": {"anisotropy_constant_MJ_per_m3": null, "orbital_moments_μB": {"spins along a": {"Fe": 0.023}}}, "ground_state": {"method": "r²SCAN", "program": "dft", "energy_above_hull_meV_per_atom": 179, "magnetic_order": "ferrimagnetic"}, "notes_on_the_results": {"notes": ["Spin–orbit coupling is added to the collinear state by second variation. In r²SCAN the spin moments within atomic spheres are Sc 0.16, Fe −1.11 μB.", "The crystal and its order are cubic, so to second order in the coupling no direction is favoured. The fourth-order constant that is left isn't calculated. In a metal it is usually some hundredths of a MJ/m³, but can be much more where an atom has a large orbital moment."]}, "run_times": {"this_property": ["r²SCAN single point with force-theorem magnetic anisotropy (5 atoms, 500 k-points, spin-polarised): 37 s on 4 vCPUs (Intel Xeon)."]}}